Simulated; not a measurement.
{"formula": "SrAl4", "space_group": "I4/mmm", "property": "dilute substitutional solute", "of": {"solute": "W"}, "method": {"name": "r²SCAN supercell, relaxed in a fixed cell and corrected for its strain", "program": "dft", "known_error": "In pure non-magnetic metals, plain r²SCAN missed 22 measured heats of solution by 0.13 eV on average and up to 0.5, 32 changes of volume by 0.6 Å³ and up to 3.8, with transition metals' the worst, and 18 bindings with a vacancy by 0.07 eV and up to 0.2, and all three heats at saturation were 0.3 to 0.7 eV too high; no compound was checked."}, "notes": ["One atom of W took the place of one of Al or Sr in a supercell of 50 atoms that repeats every 10.0 Å, and the atoms were relaxed in the fixed cell. Each of three unlike sites was calculated.", "Only the kinds of vacancy beside the solute were calculated, and the host's commonest may be another.", "An element's sites are numbered in the order in which the structure lists them."], "structure": {"cell": {"a": 4.455, "c": 11.208}, "sites": [["Sr", "2a", 0, 0, 0], ["Al", "4d", 0, 0.5, 0.25], ["Al", "4e", 0, 0, 0.3833]], "relaxed_in": "r²SCAN", "starting_structure": "a calculated one from the Materials Project"}, "values": {"replaces": "Al", "site": ["Al", "4d", 0, 0.5, 0.25], "heat_of_solution_from_its_element_eV": 1.07, "chemical_potential_of_the_replaced_atom_for_that_heat_from_its_element_eV": -0.2, "heat_of_solution_at_saturation_eV": 1.26, "change_of_volume_Å3_per_solute_atom": -5.1, "strongest_binding_with_a_neighbouring_vacancy_eV": -0.49, "that_vacancy_is_of": "Al"}, "ground_state": {"method": "r²SCAN", "program": "dft", "energy_above_hull_meV_per_atom": 0, "magnetic_order": "none"}, "notes_on_the_results": {"notes": ["Its heat of solution on Al1 is 1.07 eV, counted from bcc W (space group Im-3m). That is for the growth of the host that favours the solute most, with a chemical potential, counted from the element at 0 K, of −0.20 eV for Al, in equilibrium with solid SrAl₂ from the Materials Project. The heat would be 2.59 eV on Al2 and 3.26 eV on Sr, in the growth that favours each. So those differences needn't be site preferences. The W prefers the site of Al1 to that of Sr by 3.00 eV where the host is grown poorest in Al, and the site of Al1 to that of Sr by 1.99 eV where it is poorest in Sr. At saturation the heat on Al1 is 1.26 eV, with chemical potentials, counted from the elements at 0 K, of −0.20 eV for W and −0.20 eV for Al, in equilibrium with solid SrAl₂ from the Materials Project and solid W₃Al₈ (structure by analogy). That heat depends on how stable solid W₃Al₈ really is, for which only a predicted structure was used. The higher the heat at saturation, the less dissolves.", "With the W on Al1, relaxing moves the nearest atoms: 8 Al by 0.13 Å inwards on average. The W stays on the site, and as nearest neighbours has 8 Al at 2.59 to 2.98 Å. By the cell's stress and the host's bulk modulus, each atom of W would shrink the crystal by 5.1 Å³, or 23% of a mean atom's volume. The W has next to no moment.", "On Al2 the W would change the volume by +1.8 Å³, has a moment of 1.07 μB, and has 5 Al at 2.61 Å. On Sr it would change the volume by −15.3 Å³, ends 1.64 Å off the site, has next to no moment, and has 11 Al at 2.61 to 3.06 Å.", "Its binding energy with a vacancy of Al1 at 3.15 Å is −0.49 eV, so they repel. There the W, which is on Al1, moves 0.16 Å away from the empty site. With other neighbours it is −0.56 eV for Al2 at 2.68 Å. Each is counted from the solute and the vacancy in cells of their own, with every cell corrected for its strain. A lone vacancy takes 0.88 eV on Al2 and 0.92 eV on Al1, in the growth for which the heat of solution is given. In the cell that gives the binding of −0.49 eV, one Al lies 6.4 Å away, about as far as the supercell reaches, yet its bond to one Al, which is 6.4 Å from the defect, goes from 3.18 to 3.35 Å. So the distortion may be that of the defect and its copies together, and a lone one's may differ.", "No site between the atoms was calculated. Each cell was relaxed again after the W, or a lone vacancy's neighbour, had been pushed 0.3 Å off its place, so that no symmetry could hold it. That lowered the cell's energy by 2.17 eV for the lone W on Sr, and the results above are for that form. A lower form may still have been missed. Zero-point motion and the entropy of vibrations are left out."]}, "run_times": {"this_property": ["Choice of a supercell: 3 s on 16 vCPUs (AMD EPYC).", "r²SCAN single point (5 atoms, 1,440 k-points): 14 s on 16 vCPUs (AMD EPYC).", "r²SCAN single point, 19 runs: from 13 s (5 atoms, 1,440 k-points) to 6.4 min (50 atoms, 144 k-points, spin-polarised) on 16 vCPUs (AMD EPYC), summing to 41 min.", "r²SCAN relaxation in a fixed cell, 25 runs (18 k-points): from 16 s (50 atoms, 4 steps) to 4.5 min (50 atoms, spin-polarised, 19 steps) on 16 vCPUs, summing to 27 min.", "Together these used 18 vCPU-hours.", "Its runs, timed or not, include those on the perfect crystal, but not any shared ones behind its elements' energies and its competing phases."]}}